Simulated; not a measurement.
{"formula": "Ba6Sn2P", "space_group": "P2_1/c", "property": "effective masses", "method": {"name": "r²SCAN without spin–orbit coupling or phonons, as the bare bands' conductivity masses, averaged over each edge's carriers at 300 K", "program": "The DFT code and BoltzTraP2 26.3.1", "known_error": "We have no test on magnets or on bands as narrow as its holes', whose masses depend strongly on the functional, and whose real carriers often hop as small polarons."}, "notes": ["A carrier's mass is the harmonic mean over directions.", "The distance to the next band is the least at one k-point, among the states within 0.1 eV of the edge.", "The moments are held in their order, which a real crystal may have lost at 300 K. Another order, even of nearly the same energy, can halve or double a heavy mass.", "The remaining notes are on the crystal's structure and ground state.", "r²SCAN can choose the wrong magnetic order, or give one to a crystal that really has none."], "values": {"electron_mass_mₑ": 1.4, "electron_masses_by_direction_mₑ": {"at 6° from the normal to the ab plane": 0.87, "along b": 1.2, "at 6° from a": 4.7}, "electron_density_of_states_mass_mₑ": 1.4, "effective_density_of_conduction_states_at_300_K_per_cm3": 4e+19, "distance_to_the_next_conduction_band_of_its_spin_eV": 0.07, "hole_mass_mₑ": 3.1, "hole_masses_by_direction_mₑ": {"along c": 2.3, "along b": 2.8, "normal to the bc plane": 5.1}, "hole_density_of_states_mass_mₑ": 4.3, "effective_density_of_valence_states_at_300_K_per_cm3": 2.2e+20, "distance_to_the_next_valence_band_of_its_spin_eV": 0.0}, "structure": {"cell": {"a": 8.094, "b": 8.958, "c": 14.214, "beta": 124.48}, "sites": [["Ba", "4e", 0.1412, 0.0397, 0.2501], ["Ba", "4e", 0.2302, 0.6945, 0.0552], ["Ba", "4e", 0.3739, 0.1777, 0.0614], ["Sn", "4e", 0.2729, 0.085, 0.7461], ["P", "2a", 0, 0, 0]], "relaxed_in": "r²SCAN", "starting_structure": "a calculated one from the Alexandria database"}, "ground_state": {"method": "r²SCAN", "program": "dft", "energy_above_hull_meV_per_atom": 40, "magnetic_order": "antiferromagnetic"}, "notes_on_the_results": {"notes": ["The magnetic cell is twice as large as the crystal's primitive cell. That folds the bands, so the next band can be the same one, brought from another wavevector.", "The remaining notes are on the crystal's structure and ground state.", "Each spin is spread over several atoms or lies between them. The spin density's absolute value adds up to 0.99 μB per formula unit, and the moments within atomic spheres, without their signs, to 0.15. The state that counts as parallel spins has a net moment of 1.00 μB per formula unit."]}, "run_times": {"this_property": ["r²SCAN single point with band energies, 7 runs (36 atoms, 32 k-points, spin-polarised): from 81 s (bands at 1 k-point) to 27 min (bands at 320 k-points) on 16 vCPUs (Intel Xeon), summing to 90 min.", "BoltzTraP2, band interpolation and Boltzmann transport (36 atoms, 50 bands, 377 irreducible k-points): 13 s on 16 vCPUs (AMD EPYC).", "Together these used 24 vCPU-hours."]}}